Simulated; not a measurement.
{"formula": "CdBeS2", "space_group": "Pna2_1", "property": "point defect", "of": {"defect": "S on Cd's site"}, "method": {"name": "HSE06 supercell at one k-point, with the atoms held where r²SCAN left them after a search in PBEsol, and corrected for its size", "program": "VASP 6.6.1, with our DFT code for the band gap and the permittivities, and pydefect 0.10.1 for the correction"}, "notes": ["Charges from +4 to −2 were calculated, in a supercell of 64 atoms whose images lie 11.8 Å apart. There, at one mean-value k-point, away from Γ, VASP relaxed 26 defect structures with PBEsol, and then, with r²SCAN, the best at each charge that the defect held. A relaxation stops, often at its first step in the second functional, once it is predicted to gain under 4 meV more in the first or 8 meV in the second, and that gain is counted. One that runs out of steps may have up to 50 meV left. The size correction (after Kumagai and Oba) uses a static permittivity of 8.5 to 9.1 by axis.", "Only the nearest neighbours are listed, so longer bonds may be left out.", "The remaining notes are on the crystal's structure and ground state.", "The gap in r²SCAN is typically 20 to 30% too narrow, by our tests."], "caution": "Some of these results are doubtful; see the notes after them.", "structure": {"cell": {"a": 6.443, "b": 7.657, "c": 6.196}, "sites": [["Cd", "4a", 0.0892, 0.1223, 0], ["Be", "4a", 0.0707, 0.6257, 0.0008], ["S", "4a", 0.0502, 0.596, 0.6592], ["S", "4a", 0.1111, 0.1543, 0.5927]], "relaxed_in": "r²SCAN", "starting_structure": "a calculated one from the Alexandria database"}, "values": {"host_band_gap_eV": 3.6, "stable_charges": [2, 1, 0, -1, -2], "transition_levels": [{"charges": "+2/+1", "above_valence_band_eV": 0.02, "below_conduction_band_eV": 3.58}, {"charges": "+1/0", "above_valence_band_eV": 0.96, "below_conduction_band_eV": 2.64}, {"charges": "0/-1", "above_valence_band_eV": 1.89, "below_conduction_band_eV": 1.7}, {"charges": "-1/-2", "above_valence_band_eV": 2.12, "below_conduction_band_eV": 1.48}]}, "ground_state": {"method": "r²SCAN", "program": "our DFT code", "energy_above_hull_meV_per_atom": 31, "magnetic_order": "none"}, "notes_on_the_results": {"notes": ["VASP then ran HSE06 on five of the defect's structures and on the perfect cell, with the atoms held. Those are the states that were stable in r²SCAN or might become so, and the hybrid hasn't tested any other charge. The valence-band top is the perfect cell's highest level, moved by r²SCAN's step from its k-point to the true top, and the gap of 3.6 eV is HSE06's by our DFT code.", "As the Fermi level rises through the gap, the defect's charge goes from +2 to +1, then 0, then −1, then −2. (+2/+1) lies 0.02 eV above the valence-band top and 3.58 eV below the conduction-band bottom. (+1/0) lies 0.96 eV above the valence-band top and 2.64 eV below the conduction-band bottom. (0/−1) lies 1.89 eV above the valence-band top and 1.70 eV below the conduction-band bottom. (−1/−2) lies 2.12 eV above the valence-band top and 1.48 eV below the conduction-band bottom.", "Counting from the valence-band top, the study from r²SCAN's energies, in the same gap, has (+2/+1) at 0.18 eV; (+1/0) at 0.97 eV; (0/−1) at 1.92 eV; (−1/−2) at 2.21 eV.", "At a charge of +2, it has 4 S at 2.04 to 2.73 Å, where Cd had 4 S at 2.54 Å. At a charge of +1, with one unpaired electron and 74% of the atoms' spin on two S, it has 2 S at 2.11 Å, where Cd had 4 S at 2.54 Å (of which 2 S are now 2.96 to 2.99 Å away), and lies 0.5 Å off the site. At a charge of 0, it has 3 S at 2.18 to 2.58 Å, where Cd had 4 S at 2.54 Å (of which 1 S is now 3.43 Å away), and lies 0.9 Å off the site. At a charge of −1, with one unpaired electron and 57% of the atoms' spin on one S, it has 2 S at 2.08 to 2.69 Å, where Cd had 4 S at 2.54 Å (of which 2 S are now 2.96 to 3.46 Å away), and lies 1.0 Å off the site. At a charge of −2, it has 1 Be at 2.02 Å and 2 S at 2.17 to 2.58 Å, where Cd had 4 S at 2.54 Å (of which 2 S are now 3.35 to 3.44 Å away), and lies 1.2 Å off the site, and one Be atom has moved 0.7 Å towards the defect's site.", "That near the valence-band top, and at so high a charge, (+2/+1) may not lie in the gap at all, given the error of the correction for the cell's size.", "The charge −1 is stable by only 0.12 eV, which is within this method's error, so it may not be stable at all. HSE06 often makes so wide a gap too narrow, by a few tenths of an eV or, in the widest, by over 2 eV, so levels may lie further from one edge or both than is given, and one just inside the true gap may be missed."], "on_the_method": {"known_error": "This sort of defect wasn't checked systematically, but donors' levels deeper than 0.1 eV were 0.3 eV from measured ones on average, and anion vacancies' 0.5 eV."}}, "run_times": {"this_property": ["Our DFT code, r²SCAN single point (16 atoms, 36 k-points): 12 s on 4 vCPUs (AMD EPYC).", "Our DFT code, HSE06 single point (16 atoms, 3×3×3 k-mesh): 41 s on 16 vCPUs (AMD EPYC).", "Our DFT code, r²SCAN single point with band energies (16 atoms, 64 k-points, bands at 4 k-points): 17 s on 4 vCPUs (AMD EPYC).", "Our DFT code, r²SCAN DFPT Γ-point phonons, permittivity and Born charges with their ground state (16 atoms, 36 k-points, further k-points of its own for the field's response): 2.8 min on 4 vCPUs (Intel Xeon 6975P-C).", "pydefect, finite-size charge corrections, 29 runs: 2 to 3 s each on 4 vCPUs, summing to 60 s.", "Its runs, timed or not, include those on the perfect crystal, and the semilocal search for the defect's structures."]}}